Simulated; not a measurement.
{"formula": "AuPS2", "space_group": "Pm", "property": "lattice thermal conductivity", "of": {"temperature_K": 300}, "method": {"name": "the phonons' Boltzmann equation with three-phonon, four-phonon and isotope scattering, and wave-like tunnelling between branches, on forces from r²SCAN+rVV10", "program": "The DFT code, phono3py 4.13 and FourPhonon 1.3, with our own scripts for the force constants", "known_error": "In our test of r²SCAN+rVV10 near 300 K on 14 crystals of layers or chains, and none of molecules, it was typically a factor of 1.4 from the measured value, and mostly too high."}, "notes": ["The conductivity is a mean over directions, for the perfect lattice as it is at 0 K, whether or not that survives to this temperature.", "The force constants were fitted to the forces in 250 randomly displaced supercells, with Born charges found by perturbation theory with r²SCAN.", "Across weak bonds the value is the least sure: in three layered crystals, other random supercells moved it by 11 to 24%, and the ratio of the best direction to the worst by up to 37%.", "The strongest bonds set the cubic forces' share, which says little of a loosely held atom.", "The carriers' medians are weighted by the heat that each mode carries, and that of the free path needn't be the product of the other two. These medians follow whichever modes still carry the heat, so more scattering can raise them.", "The carriers' speed along a direction is only its part that way, and the figures that name no direction are of the mean.", "Branches are counted from the lowest at each wavevector.", "The phonons' mesh has 3,887 wavevectors, and a listed mode's share of the heat is that of all its equivalent wavevectors together. The modes nearest Γ also stand for the longer waves that the mesh misses, so their shares, and those of the lowest frequencies, depend on the mesh. The four-phonon rates are sampled at random, so the lifetime and share of a mode that is scattered mostly that way can be far off.", "The grains' walls are taken to scatter every phonon. The values by axis within one grain include tunnelling.", "The crystal is taken as perfectly ordered, and any mixing of its elements on one kind of site, as in a solid solution, would usually lower the conductivity, and greatly if their masses differ widely.", "An element's sites are numbered in the order in which the structure lists them.", "Wavevectors q are in the reciprocal axes of the conventional cell.", "The values leave out spin–orbit coupling."], "caution": "The crystal's structure or ground state is in some doubt; see the notes after the results.", "structure": {"cell": {"a": 5.527, "b": 3.224, "c": 5.314, "beta": 112.23}, "sites": [["Au", "1a", 0, 0, 0], ["P", "1a", 0.3426, 0, 0.866], ["S", "1a", 0.6802, 0, 0.1903], ["S", "1b", 0.3376, 0.5, 0.5914]], "relaxed_in": "r²SCAN+rVV10", "starting_structure": "a calculated one from the Alexandria database"}, "values": {"conductivity_W_per_m_K": 11, "conductivity_by_axis_W_per_m_K": {"a": 12, "b": 18, "c": 3.4}, "principal_conductivities_W_per_m_K": [1.8, 12, 18], "isotopically_pure_conductivity_W_per_m_K": 11, "conductivity_in_100_nm_grains_W_per_m_K": 7.4, "conductivity_by_axis_within_one_100_nm_grain_W_per_m_K": {"a": 7.4, "b": 14, "c": 1.7}, "frequency_below_which_heat_is_carried_in_100_nm_grains_cm-1": {"50%": 100, "90%": 223}, "percent_of_heat_by_the_lowest_three_branches_in_100_nm_grains": 46, "lattice_thermal_diffusivity_mm2_per_s": 6.4, "isochoric_heat_capacity_MJ_per_m3_K": 1.64, "heat_carriers": {"median_free_path_nm": 27, "median_speed_km_per_s": 3.1, "median_lifetime_ps": 7.4, "percent_of_heat_capacity_that_carries_half_the_heat": 6.0}, "heat_carriers_along_the_best_direction": {"median_speed_km_per_s": 3.9, "median_lifetime_ps": 4.4, "percent_of_heat_capacity_that_carries_half_the_heat": 4.3}, "heat_carriers_along_the_worst_direction": {"median_speed_km_per_s": 1.1, "median_lifetime_ps": 83, "percent_of_heat_capacity_that_carries_half_the_heat": 0.15}, "frequency_below_which_heat_is_carried_cm-1": {"50%": 77, "90%": 205}, "percent_of_heat_by_frequency_cm-1": {"0 to 25": 14, "25 to 50": 26, "50 to 75": 9, "75 to 100": 11, "100 to 125": 8, "125 to 150": 9, "150 to 175": 7, "175 to 200": 5, "200 to 225": 4, "225 to 250": 3, "over 250": 4}, "percent_of_heat_by_branch": {"1": 14, "2": 13, "3": 29, "4": 7, "5": 12, "6": 11, "7 to 12": 14}, "modes_that_carry_the_most_heat": [{"branch": 3, "at": "q = (1/13, 0, 0)", "equivalent_wavevectors": 2, "frequency_cm-1": 23, "speed_km_per_s": 4.7, "lifetime_ps": 150, "percent_of_heat": 1.5}, {"branch": 3, "at": "q = (1/13, 1/23, 0)", "equivalent_wavevectors": 4, "frequency_cm-1": 24, "speed_km_per_s": 3.9, "lifetime_ps": 92, "percent_of_heat": 1.0}, {"branch": 3, "at": "q = (1/13, 1/23, −1/13)", "equivalent_wavevectors": 4, "frequency_cm-1": 25, "speed_km_per_s": 3.7, "lifetime_ps": 74, "percent_of_heat": 0.8}, {"branch": 2, "at": "q = (0, 0, 1/13)", "equivalent_wavevectors": 2, "frequency_cm-1": 8, "speed_km_per_s": 1.9, "lifetime_ps": 440, "percent_of_heat": 0.8}, {"branch": 3, "at": "q = (1/13, 0, −1/13)", "equivalent_wavevectors": 2, "frequency_cm-1": 24, "speed_km_per_s": 4.5, "lifetime_ps": 64, "percent_of_heat": 0.6}, {"branch": 3, "at": "q = (1/13, 1/23, 1/13)", "equivalent_wavevectors": 4, "frequency_cm-1": 27, "speed_km_per_s": 3.5, "lifetime_ps": 75, "percent_of_heat": 0.6}, {"branch": 3, "at": "q = (2/13, 1/23, 0)", "equivalent_wavevectors": 4, "frequency_cm-1": 44, "speed_km_per_s": 4.1, "lifetime_ps": 52, "percent_of_heat": 0.5}, {"branch": 3, "at": "q = (0, 1/23, 1/13)", "equivalent_wavevectors": 4, "frequency_cm-1": 23, "speed_km_per_s": 3.8, "lifetime_ps": 44, "percent_of_heat": 0.5}], "heat_capacity_weighted_anharmonic_linewidth_percent_of_frequency": 1.7, "cubic_forces_at_classical_thermal_displacements_percent_of_harmonic": 17, "four_phonon_percent_of_heat_carrying_phonons_scattering": 16, "tunnelling_percent_of_conductivity": 0}, "ground_state": {"method": "r²SCAN+rVV10", "program": "dft", "energy_above_hull_meV_per_atom": 23, "magnetic_order": "none"}, "notes_on_the_results": {"notes": ["The direction of the lowest principal value lies 1° from the normal to a and b.", "The conductivity would be 35% higher without four-phonon scattering, and 3% lower in the relaxation-time approximation. The rise without four-phonon scattering is more than those collisions' share suggests, partly since it rests on modes with little other scattering, which are sampled coarsely.", "Our own correction for the longest sound waves, which phono3py's mesh samples poorly, gives 4% of the conductivity.", "By the fitted force constants, the lowest optical mode at Γ is 101 cm⁻¹, moving the atoms mostly along b, with 52% of its kinetic energy on S (29% on S1 and 24% on S2), 32% on Au and 15% on P; and the lowest mode of the waves that double the cell, at q = (0, 1/2, 1/2), is 27 cm⁻¹, moving the atoms mostly along a, with 78% of its kinetic energy on Au and 14% on S (14% on S1). Under 40 cm⁻¹ the fit can be off by tens of cm⁻¹, and can hide a weak instability. A mode can be low because its atoms are heavy, so these shares needn't show which atom is held most loosely.", "A separate calculation of its harmonic spectrum, by frozen waves, found no imaginary mode at its own wavevectors.", "The remaining notes are on the crystal's structure and ground state.", "At its size, the gap in r²SCAN+rVV10 is typically 20 to 40% too narrow, by our tests, and can be under half the real one."]}, "run_times": {"this_property": ["Drawing of randomly displaced supercells: 2 s on 4 vCPUs (AMD EPYC).", "r²SCAN+rVV10 single point, 192 runs: from 6 s (16 atoms, 18 k-points) to 21 s (32 atoms, 2×2×2 k-mesh) on 4 vCPUs (AMD EPYC), summing to 41 min.", "r²SCAN+rVV10 single point, 62 runs: from 5 s (28 atoms, 12 k-points) to 16 s (32 atoms, 3×3×3 k-mesh) on 16 vCPUs (AMD EPYC), summing to 8.3 min.", "r²SCAN DFPT permittivity and Born charges with their ground state (4 atoms, 240 k-points, 1,440-point k-mesh for the density and further k-points of its own for the field's response): 24 s on 16 vCPUs (AMD EPYC).", "phono3py and FourPhonon, phonon Boltzmann transport with three-phonon scattering and randomly sampled four-phonon processes, after a fit of force constants to given forces (4 atoms, 3,887 three-phonon q-points): 6.6 min on 16 vCPUs (Intel Xeon).", "Together these used 6.8 vCPU-hours."]}}